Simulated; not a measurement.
{"formula": "Ca3GaN", "space_group": "Pm-3m", "property": "orbital make-up of the electronic states", "method": {"name": "r²SCAN, with Löwdin's projections of the states", "program": "our DFT code", "known_error": "In our tests on 61 crystals, our DFT code and VASP agreed within 0.05 eV on a centre and 1 point on a share nine times in ten, but another choice of orbitals often changes a share by 10 to 60% of itself, and typically moves a centre by 0.1 eV, or by 0.3 for an early metal's d and 0.7 for a metal's p."}, "notes": ["Our DFT code projects the states on free atoms' orbitals, made orthogonal by Löwdin's method, and our own script averages over energy, so counts and shares are approximate.", "A shell's centre is the mean energy of the middle 80% of its filled states, over all its element's atoms, and its marks are the means around their 10% and 90% points. Its count includes its share of the bonds, so a formally empty shell has one too.", "What a shell has below the lowest energy that is counted, as in the 2s bands of N, O and F, is left out, so its count can be short.", "Energies are from the Fermi level, and states are counted down to −12 eV, or −17 for Ga 4s. A shell may have gaps between its marks, so its centre is a mean and needn't be a level. Weight in a distant band can pull a mark far out, and the centre too.", "Densities of states are of both spins, and are converged to about 5%, except beside narrow peaks and in dips. Those at the Fermi level are averaged over about 0.1 eV, so beside a steep edge they take in its tail.", "The rest of the states lies in shells that aren't named, such as most elements' outer s, or in no orbital, as between the atoms. Most metals' empty p shells aren't projected on, so their neighbours' counts and shares take in part of that weight.", "The empty d shell of Ca is projected on for the shares, and not for the counts.", "The d shell of Ca is wide enough to take in part of the neighbours' states, so its weight at the Fermi level can be too high."], "values": {"filled_shells": {"Ga 4s": {"electrons_per_atom": 1.7, "centre_eV": -5.68, "lower_mark_eV": -6.1, "upper_mark_eV": -4.3}, "Ga 4p": {"electrons_per_atom": 3.1, "centre_eV": -0.79, "lower_mark_eV": -2.2, "upper_mark_eV": -0.1}, "N 2p": {"electrons_per_atom": 4.9, "centre_eV": -1.69, "lower_mark_eV": -2.5, "upper_mark_eV": -0.8}}, "states_at_the_fermi_level_per_eV_per_atom": 0.61, "mean_states_per_eV_per_atom_in_ranges_from_the_fermi_level": {"−1.5 to 0 eV": 0.75, "−0.3 to 0 eV": 0.6, "0 to 0.3 eV": 0.76, "0 to 1.5 eV": 0.27}, "shares_at_the_fermi_level_percent": {"Ga 4p": 53, "Ca 3d": 36, "N 2p": 6, "Ga 4s": 1, "the rest": 4}, "states_at_the_fermi_level_per_eV_per_atom_of_its_element": {"Ca 3d": 0.36, "Ga 4s": 0.017, "Ga 4p": 1.61, "N 2p": 0.18}}, "structure": {"cell": {"a": 4.852}, "sites": [["Ca", "3c", 0, 0.5, 0.5], ["Ga", "1a", 0, 0, 0], ["N", "1b", 0.5, 0.5, 0.5]], "relaxed_in": "r²SCAN", "starting_structure": "a calculated one from the Alexandria database"}, "ground_state": {"method": "r²SCAN", "program": "our DFT code", "energy_above_hull_meV_per_atom": 49, "magnetic_order": "none"}, "notes_on_the_results": {"notes": ["Within 1.5 eV of the Fermi level the density of states, per eV and atom and averaged over about 0.1 eV, is highest (0.90) at −1.10 eV. It stays above half of that from −2.73 to +0.42 eV, which reaches beyond those 1.5 eV. Within 1.5 eV of the Fermi level it is lowest (0.013) at +1.20 eV."]}, "run_times": {"this_property": ["Our DFT code, r²SCAN single point with density of states, 2 runs (5 atoms, 8×8×8 k-mesh, 14×14×14 k-mesh for the density of states): 10 to 11 s each on 4 vCPUs (AMD EPYC).", "Of these, the runs added for the analysis of the shells (methods run: r²SCAN) used 40 vCPU-seconds.", "Of these, the runs added for the analysis of the Fermi level (methods run: r²SCAN) used 44 vCPU-seconds.", "A calculation may also rest on runs that weren't added for it."]}}